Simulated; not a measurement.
{"formula": "Pt2NiSi", "space_group": "Fmmm", "property": "plasma frequency and Fermi velocity", "method": {"name": "r²SCAN", "program": "The DFT code and BoltzTraP2 26.3.1", "known_error": "In our tests on 28 metals, its plasma frequencies missed the measured ones by 13% in the median and were mostly too high, most of all in the magnets Fe and FeSn, at 1.7 and 2.6 times the measured."}, "notes": ["BoltzTraP2 interpolated the bands from 2197 irreducible k-points. The sums over the Fermi surface are at 300 K, without spin–orbit coupling. The plasma frequency is Drude's, unscreened. All electrons are taken to have one mean free path λ, which isn't calculated. Correlations that make electrons heavier are left out."], "values": {"plasma_frequency_eV": 2.46, "rms_fermi_velocity_1e5_m_per_s": 3.5, "resistivity_times_mean_free_path_1e-16_ohm_m2": 29.6, "lowest_plasma_frequency_eV": 2.19, "highest_plasma_frequency_eV": 2.67, "resistivity_times_mean_free_path_along_best_axis_1e-16_ohm_m2": 25.0, "resistivity_times_mean_free_path_along_worst_axis_1e-16_ohm_m2": 36.5}, "structure": {"cell": {"a": 7.28, "b": 7.528, "c": 7.758}, "sites": [["Pt", "8f", 0.25, 0.25, 0.25], ["Pt", "8g", 0.1896, 0, 0], ["Ni", "8h", 0, 0.3176, 0], ["Si", "8i", 0, 0, 0.2604]], "relaxed_in": "r²SCAN", "starting_structure": "a calculated one from the Alexandria database"}, "ground_state": {"method": "r²SCAN", "program": "dft", "energy_above_hull_meV_per_atom": 72, "magnetic_order": "none"}, "notes_on_the_results": {"notes": ["The plasma frequency is 2.67 eV along b, 2.50 along a and 2.19 along c, with a root mean square of 2.46. On their own k-mesh, these sums have 0.25 states per eV and atom at the Fermi level.", "The resistivity times λ is 25.0 × 10⁻¹⁶ Ω m² along b, 29.4 along a and 36.5 along c, with a harmonic mean of 29.6."]}, "run_times": {"this_property": ["r²SCAN single point with band energies (8 atoms, 432 k-points, bands at 125 k-points): 17 s on 4 vCPUs (AMD EPYC).", "r²SCAN single point with band energies, 7 runs (8 atoms, 432 k-points): from 7 s (bands at 320 k-points) to 16 s (bands at 1,098 k-points) on 16 vCPUs (AMD EPYC), summing to 85 s.", "BoltzTraP2, band interpolation and Boltzmann transport, 4 runs (8 atoms, 4 bands): from 5 s (125 irreducible k-points) to 36 s (2,197 irreducible k-points) on 4 vCPUs (AMD EPYC), summing to 53 s.", "Together these used 27 vCPU-minutes."]}}